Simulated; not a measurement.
{"formula": "CrCoAl12", "space_group": "Amm2", "property": "orbital make-up of the electronic states", "method": {"name": "r²SCAN, with Löwdin's projections of the states", "program": "our DFT code", "known_error": "In our tests on 61 crystals, our DFT code and VASP agreed within 0.05 eV on a centre and 1 point on a share nine times in ten, but another choice of orbitals often changes a share by 10 to 60% of itself, and typically moves a centre by 0.1 eV, or by 0.3 for an early metal's d and 0.7 for a metal's p."}, "notes": ["Our DFT code projects the states on free atoms' orbitals, made orthogonal by Löwdin's method, and our own script averages over energy, so counts and shares are approximate.", "A shell's centre is the mean energy of the middle 80% of its filled states, over all its element's atoms, and its marks are the means around their 10% and 90% points. Its count includes its share of the bonds, so a formally empty shell has one too.", "Energies are from the Fermi level, and states are counted down to −12 eV, or −17 for Cr 3d and Al 3p. A shell may have gaps between its marks, so its centre is a mean and needn't be a level. Weight in a distant band can pull a mark far out, and the centre too.", "Densities of states are of both spins, and are converged to about 5%, except beside narrow peaks and in dips. Those at the Fermi level are averaged over about 0.1 eV, so beside a steep edge they take in its tail.", "The rest of the states lies in shells that aren't named, such as most elements' outer s, or in no orbital, as between the atoms. Most metals' empty p shells aren't projected on, so their neighbours' counts and shares take in part of that weight.", "The remaining notes are on the crystal's structure and ground state.", "r²SCAN puts the magnetic metals Cr, Fe and Co too low in energy beside many of their compounds, so one that has been made can seem unstable, most of all where that element is among its competing phases."], "caution": "The crystal's structure or ground state is in some doubt; see the notes after the results.", "structure": {"cell": {"a": 8.711, "b": 7.475, "c": 6.448}, "sites": [["Cr", "2a", 0, 0, 0], ["Co", "2b", 0.5, 0, 0.0729], ["Al", "4c", 0.1505, 0, 0.6779], ["Al", "4c", 0.3479, 0, 0.3863], ["Al", "4d", 0, 0.1828, 0.3268], ["Al", "4e", 0.5, 0.1831, 0.7435], ["Al", "8f", 0.253, 0.1759, 0.0301]], "relaxed_in": "r²SCAN", "starting_structure": "a calculated one, made by putting other elements into a structure from the Materials Project or the Crystallography Open Database and relaxing it with the learned potential PET-OMat"}, "values": {"filled_shells": {"Cr 3d": {"electrons_per_atom": 5.7, "centre_eV": -1.62, "lower_mark_eV": -4.0, "upper_mark_eV": -0.5}, "Co 3d": {"electrons_per_atom": 8.1, "centre_eV": -2.26, "lower_mark_eV": -3.8, "upper_mark_eV": -1.1}, "Al 3p": {"electrons_per_atom": 2.1, "centre_eV": -4.38, "lower_mark_eV": -8.8, "upper_mark_eV": -1.0}}, "states_at_the_fermi_level_per_eV_per_atom": 0.22, "mean_states_per_eV_per_atom_in_ranges_from_the_fermi_level": {"−1.5 to 0 eV": 0.47, "−0.3 to 0 eV": 0.27, "0 to 0.3 eV": 0.28, "0 to 1.5 eV": 0.4}, "shares_at_the_fermi_level_percent": {"Al 3p": 49, "Cr 3d": 19, "Co 3d": 10, "the rest": 22}, "states_at_the_fermi_level_per_eV_per_atom_of_its_element": {"Cr 3d": 0.57, "Co 3d": 0.31, "Al 3p": 0.13}}, "ground_state": {"method": "r²SCAN", "program": "our DFT code", "energy_above_hull_meV_per_atom": 44, "magnetic_order": "antiferromagnetic", "kind_of_order_is_decided_in_this_method": false}, "notes_on_the_results": {"notes": ["Within 1.5 eV of the Fermi level the density of states, per eV and atom and averaged over about 0.1 eV, is highest (0.79) at the lower end of that range. Within 1.5 eV of the Fermi level it is lowest (0.22) at the Fermi level.", "The remaining notes are on the crystal's structure and ground state.", "The magnetic order is undecided, since the lowest states are too close to rank with confidence. DFT often gives a metal weak moments that the real one lacks, so this one's may not be real."]}, "run_times": {"this_property": ["Our DFT code, r²SCAN single point with density of states, 3 runs (28 atoms, 784-point k-mesh for the density of states, spin-polarised): from 4.3 min (112 k-points) to 5.9 min (396 k-points) on 16 vCPUs (AMD EPYC), summing to 15 min."]}}